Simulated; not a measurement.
{"formula": "YHfCo2", "space_group": "P4/mmm", "property": "Bader charges", "method": {"name": "r²SCAN, with Bader's analysis of the density", "program": "our DFT code", "known_error": "In our tests on over 100 crystals, our DFT code's and VASP's mean charges of an element differed by 0.01 e in the median, and by about 0.3 e at most, in perchlorates, where our DFT code's match a calculation with all the electrons."}, "notes": ["A Bader charge is not an oxidation state: in a salt it's usually smaller, and in an alloy it also counts how the atoms share the space.", "Our own script averages the atoms' charges, and gives any maximum of the density on a bond between two like atoms of a non-metal or metalloid to those atoms.", "Electrons between the atoms, as in an electride, count as an atom's unless the density has a maximum there.", "The values leave out spin–orbit coupling.", "The remaining notes are on the crystal's structure and ground state.", "r²SCAN puts the magnetic metals Cr, Fe and Co too low in energy beside many of their compounds, so one that has been made can seem unstable, most of all where that element is among its competing phases.", "r²SCAN can give a metal moments that are too large, or that the real one lacks, and can choose the wrong order."], "caution": "The crystal's structure or ground state is in some doubt; see the notes after the results.", "values": {"mean_charges_e": {"Y": 1.44, "Hf": 1.36, "Co": -1.4}, "mean_basin_volumes_Å3": {"Y": 15.4, "Hf": 14.4, "Co": 20.0}}, "structure": {"cell": {"a": 3.246, "c": 6.622}, "sites": [["Y", "1a", 0, 0, 0], ["Hf", "1b", 0, 0, 0.5], ["Co", "2h", 0.5, 0.5, 0.2799]], "relaxed_in": "r²SCAN", "starting_structure": "a calculated one from the Alexandria database"}, "ground_state": {"method": "r²SCAN", "program": "our DFT code", "energy_above_hull_meV_per_atom": 11, "magnetic_order": "ferromagnetic", "kind_of_order_is_decided_in_this_method": false}, "notes_on_the_results": {"notes": ["The remaining notes are on the crystal's structure and ground state.", "The magnetic order is undecided, since the lowest states are too close to rank with confidence."]}, "run_times": {"this_property": ["Our DFT code, r²SCAN single point with Bader charges (4 atoms, 3,072 k-points, spin-polarised): 76 s on 4 vCPUs (AMD EPYC)."]}}